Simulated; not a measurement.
{"formula": "La6Rh2IrTe3", "space_group": "C2/m", "property": "electric field gradients and quadrupole couplings", "method": {"name": "r²SCAN+rVV10", "program": "dft", "known_error": "These runs use's own PAW data, which differ from the ground state's."}, "notes": ["The gradients are for atoms at rest. Vzz is the tensor's principal value of largest size. A coupling is the size of eQVzz/h, for the isotope's tabulated quadrupole moment Q (Stone, IAEA, INDC(NDS)-0833, 2021). A site's number counts its element's sites in the structure's order.", "Spin–orbit coupling is left out, which can move the gradients at and beside Ir and Te. In our tests it moved some heavy elements' by next to nothing, and Bi's in Bi₂Se₃ by over half."], "caution": "Some of these results are doubtful; see the notes after them.", "structure": {"cell": {"a": 7.391, "b": 12.813, "c": 7.961, "beta": 108.04}, "sites": [["La", "4i", 0.2616, 0, 0.7897], ["La", "8j", 0.2358, 0.1658, 0.2096], ["Rh", "4g", 0, 0.3335, 0], ["Ir", "2a", 0, 0, 0], ["Te", "2d", 0, 0.5, 0.5], ["Te", "4h", 0, 0.1673, 0.5]], "relaxed_in": "r²SCAN+rVV10", "starting_structure": "a calculated one from the Alexandria database"}, "values": {"sites": {"La1": {"Vzz_1e21_V_per_m2": -2.38, "asymmetry": 0.2, "isotope": "139La", "quadrupole_coupling_size_MHz": 11.9, "highest_NQR_line_MHz": 2.54}, "La2": {"Vzz_1e21_V_per_m2": -2.41, "asymmetry": 0.21, "isotope": "139La", "quadrupole_coupling_size_MHz": 12.0, "highest_NQR_line_MHz": 2.57}, "Rh": {"Vzz_1e21_V_per_m2": -3.61, "asymmetry": 0.02}, "Ir": {"Vzz_1e21_V_per_m2": -11.4, "asymmetry": 0.08, "Vzz_axis": "at 57° to its shortest bond (to La)", "isotope": "191Ir", "quadrupole_coupling_size_MHz": 225, "highest_NQR_line_MHz": 113}, "Te1": {"Vzz_1e21_V_per_m2": 6.85, "asymmetry": 0.02}, "Te2": {"Vzz_1e21_V_per_m2": 6.83, "asymmetry": 0.04}}}, "ground_state": {"method": "r²SCAN+rVV10", "program": "dft", "energy_above_hull_meV_per_atom": 56, "magnetic_order": "none"}, "notes_on_the_results": {"notes": ["At Ir, a coarser mesh of k-points changes the gradient by 7%.", "By Löwdin's projections in the DFT code, Ir's d orbitals hold 8.21 electrons, and dxy + dx²−y² − (dxz + dyz)/2 − dz² is −0.02, with z along the axis of Vzz. These counts move charge from anions to cations, so they compare only between sites with like neighbours, and to about 0.03 electron. A positive imbalance makes Vzz more positive, but uneven p orbitals, which aren't counted, often outweigh it.", "The gradient at Ir is less sure than the known error says.", "At La1, La2, Rh, Te1 and Te2, a coarser mesh of k-points may change the gradient by up to a quarter, or by 0.04 × 10²¹ V/m² where it is small."]}, "run_times": {"this_property": ["r²SCAN+rVV10 single point with electric field gradients (12 atoms, 525 k-points): 7.3 min on 4 vCPUs (Intel Xeon).", "r²SCAN+rVV10 single point with electric field gradients on a coarser k-mesh as a check (12 atoms, 294 k-points): 2.5 min on 4 vCPUs (Intel Xeon).", "r²SCAN+rVV10 single point (12 atoms, 294 k-points): 46 s on 16 vCPUs (AMD EPYC).", "Together these used 51 vCPU-minutes."]}}